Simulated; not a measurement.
{"series": "On ZnF₂(110) with one added ZnF₂ unit, one Zn atom takes one HCOO after another", "what_changes": "their number", "about": "These values are gathered from the members' own records, and the series may have further members that aren't given here. A pair of members is compared in the methods that have both. The methods disagree on it if two put it in opposite orders, each by more than any stated margin, and it's otherwise too close to tell if one is within that margin. Signs are counted likewise. A percentage is null where the mean size is within the margin. Agreement between methods doesn't show that they're right.", "quantities": [{"quantity": "the energy to take up the last ligand from its acid, in eV", "methods_and_checks": ["A model of a step in thermal atomic layer etching. Materials and reagents are varied systematically, so this pair needn't be a known or workable etch. Each value is the energy of its equation's right side less the left, so a large positive one is a very unfavourable step. What isn't in square brackets is a gas. Each gas is the one written molecule, though some would condense or form dimers, as those of Al and Ga do strongly. Plane-wave PAW DFT, with no zero-point terms. Learned potentials proposed the structures, r²SCAN+rVV10 converged them, and any other method is a single point on those. RPBE has no dispersion term, so can put a state that dispersion binds, as it does a large adsorbed molecule, far too high. This sort missed our check against the temperatures at which chlorosilanes and TiCl₄ begin to etch fluoride powders, which tests only an order. Over 17 cases, the energy of an atom's whole removal from one flat face in r²SCAN+rVV10 put 28 of 38 like pairs (74%) in the measured order, where the mark was 75% and chance gives 50%. Those cases rest on seven slabs, and no other ligand or sort of surface was tested. With two or more ligands on the atom, one search alone can miss a far lower form. "], "members": [{"member": "1", "note": "[surface] + HCOOH → [Zn with 1 HCOO] + HF.", "r²SCAN+rVV10": -0.61, "HSE06-D3(BJ)": -0.63, "rev-vdW-DF2": -0.58, "RPBE": -0.26, "ωB97M-V": -0.61}, {"member": "2", "note": "[Zn with 1 HCOO] + HCOOH → [Zn with 2 HCOO] + HF. With 2 HCOO, the Zn atom has moved 2.8 Å from its site.", "r²SCAN+rVV10": -0.54, "HSE06-D3(BJ)": -0.48, "rev-vdW-DF2": -0.42, "RPBE": 0.06, "ωB97M-V": -0.53}], "agreement": {"margin": 0.03, "all methods but RPBE": {"on_each_member's_sign": {"agree": 2, "disagree": 0}, "on_each_pair's_order": {"agree": 1, "disagree": 0}}, "all methods": {"on_each_member's_sign": {"agree": 1, "disagree": 1}, "on_each_pair's_order": {"agree": 1, "disagree": 0}}, "HSE06-D3(BJ) against r²SCAN+rVV10": {"on_each_member's_sign": {"agree": 2, "disagree": 0}, "on_each_pair's_order": {"agree": 1, "disagree": 0}, "mean_difference": 0.02, "mean_absolute_difference_as_percent_of_the_mean_size": 7.0, "mean_absolute_difference_in_changes_between_members_as_percent_of_their_mean_size": 114.3}, "rev-vdW-DF2 against r²SCAN+rVV10": {"on_each_member's_sign": {"agree": 2, "disagree": 0}, "on_each_pair's_order": {"agree": 1, "disagree": 0}, "mean_difference": 0.075, "mean_absolute_difference_as_percent_of_the_mean_size": 13.0, "mean_absolute_difference_in_changes_between_members_as_percent_of_their_mean_size": 128.6}, "ωB97M-V against r²SCAN+rVV10": {"on_each_member's_sign": {"agree": 2, "disagree": 0}, "on_each_pair's_order": {"agree": 1, "disagree": 0}, "mean_difference": 0.005, "mean_absolute_difference_as_percent_of_the_mean_size": 0.9, "mean_absolute_difference_in_changes_between_members_as_percent_of_their_mean_size": 14.3}, "RPBE against r²SCAN+rVV10": {"on_each_member's_sign": {"agree": 1, "disagree": 1}, "on_each_pair's_order": {"agree": 1, "disagree": 0}, "mean_difference": 0.475, "mean_absolute_difference_as_percent_of_the_mean_size": 82.6, "mean_absolute_difference_in_changes_between_members_as_percent_of_their_mean_size": 357.1}}}, {"quantity": "the energy for the atom to leave with its ligands, in eV", "methods_and_checks": ["A model of a step in thermal atomic layer etching. Materials and reagents are varied systematically, so this pair needn't be a known or workable etch. Each value is the energy of its equation's right side less the left, so a large positive one is a very unfavourable step. What isn't in square brackets is a gas. Each gas is the one written molecule, though some would condense or form dimers, as those of Al and Ga do strongly. Plane-wave PAW DFT, with no zero-point terms. Learned potentials proposed the structures, r²SCAN+rVV10 converged them, and any other method is a single point on those. RPBE has no dispersion term, so can put a state that dispersion binds, as it does a large adsorbed molecule, far too high. This sort missed our check against the temperatures at which chlorosilanes and TiCl₄ begin to etch fluoride powders, which tests only an order. Over 17 cases, the energy of an atom's whole removal from one flat face in r²SCAN+rVV10 put 28 of 38 like pairs (74%) in the measured order, where the mark was 75% and chance gives 50%. Those cases rest on seven slabs, and no other ligand or sort of surface was tested. With two or more ligands on the atom, one search alone can miss a far lower form. "], "members": [{"member": "1", "note": "[Zn with 1 HCOO] → [vacancy] + ZnF(HCOO).", "r²SCAN+rVV10": 2.99, "HSE06-D3(BJ)": 2.6, "rev-vdW-DF2": 2.27, "RPBE": 0.97, "ωB97M-V": 2.83}, {"member": "2", "note": "[Zn with 2 HCOO] → [vacancy] + Zn(HCOO)₂. With 2 HCOO, the Zn atom has moved 2.8 Å from its site.", "r²SCAN+rVV10": 3.18, "HSE06-D3(BJ)": 2.75, "rev-vdW-DF2": 2.44, "RPBE": 0.76, "ωB97M-V": 3.03}], "agreement": {"margin": 0.03, "all methods but RPBE": {"on_each_member's_sign": {"agree": 2, "disagree": 0}, "on_each_pair's_order": {"agree": 1, "disagree": 0}}, "all methods": {"on_each_member's_sign": {"agree": 2, "disagree": 0}, "on_each_pair's_order": {"agree": 0, "disagree": 1}}, "HSE06-D3(BJ) against r²SCAN+rVV10": {"on_each_member's_sign": {"agree": 2, "disagree": 0}, "on_each_pair's_order": {"agree": 1, "disagree": 0}, "mean_difference": -0.41, "mean_absolute_difference_as_percent_of_the_mean_size": 13.3, "mean_absolute_difference_in_changes_between_members_as_percent_of_their_mean_size": 21.1}, "rev-vdW-DF2 against r²SCAN+rVV10": {"on_each_member's_sign": {"agree": 2, "disagree": 0}, "on_each_pair's_order": {"agree": 1, "disagree": 0}, "mean_difference": -0.73, "mean_absolute_difference_as_percent_of_the_mean_size": 23.7, "mean_absolute_difference_in_changes_between_members_as_percent_of_their_mean_size": 10.5}, "ωB97M-V against r²SCAN+rVV10": {"on_each_member's_sign": {"agree": 2, "disagree": 0}, "on_each_pair's_order": {"agree": 1, "disagree": 0}, "mean_difference": -0.155, "mean_absolute_difference_as_percent_of_the_mean_size": 5.0, "mean_absolute_difference_in_changes_between_members_as_percent_of_their_mean_size": 5.3}, "RPBE against r²SCAN+rVV10": {"on_each_member's_sign": {"agree": 2, "disagree": 0}, "on_each_pair's_order": {"agree": 0, "disagree": 1}, "mean_difference": -2.22, "mean_absolute_difference_as_percent_of_the_mean_size": 72.0, "mean_absolute_difference_in_changes_between_members_as_percent_of_their_mean_size": 210.5}}}, {"quantity": "the energy of the whole removal from this site, in eV", "methods_and_checks": ["A model of a step in thermal atomic layer etching. Materials and reagents are varied systematically, so this pair needn't be a known or workable etch. Each value is the energy of its equation's right side less the left, so a large positive one is a very unfavourable step. What isn't in square brackets is a gas. Each gas is the one written molecule, though some would condense or form dimers, as those of Al and Ga do strongly. Plane-wave PAW DFT, with no zero-point terms. Learned potentials proposed the structures, r²SCAN+rVV10 converged them, and any other method is a single point on those. RPBE has no dispersion term, so can put a state that dispersion binds, as it does a large adsorbed molecule, far too high. This sort missed our check against the temperatures at which chlorosilanes and TiCl₄ begin to etch fluoride powders, which tests only an order. Over 17 cases, the energy of an atom's whole removal from one flat face in r²SCAN+rVV10 put 28 of 38 like pairs (74%) in the measured order, where the mark was 75% and chance gives 50%. Those cases rest on seven slabs, and no other ligand or sort of surface was tested. With two or more ligands on the atom, one search alone can miss a far lower form. "], "members": [{"member": "1", "note": "[surface] + HCOOH → [vacancy] + ZnF(HCOO) + HF.", "r²SCAN+rVV10": 2.39, "HSE06-D3(BJ)": 1.98, "rev-vdW-DF2": 1.69, "RPBE": 0.71, "ωB97M-V": 2.22}, {"member": "2", "note": "[surface] + 2 HCOOH → [vacancy] + Zn(HCOO)₂ + 2 HF.", "r²SCAN+rVV10": 2.04, "HSE06-D3(BJ)": 1.65, "rev-vdW-DF2": 1.44, "RPBE": 0.55, "ωB97M-V": 1.89}], "agreement": {"margin": 0.03, "all methods but RPBE": {"on_each_member's_sign": {"agree": 2, "disagree": 0}, "on_each_pair's_order": {"agree": 1, "disagree": 0}}, "all methods": {"on_each_member's_sign": {"agree": 2, "disagree": 0}, "on_each_pair's_order": {"agree": 1, "disagree": 0}}, "HSE06-D3(BJ) against r²SCAN+rVV10": {"on_each_member's_sign": {"agree": 2, "disagree": 0}, "on_each_pair's_order": {"agree": 1, "disagree": 0}, "mean_difference": -0.4, "mean_absolute_difference_as_percent_of_the_mean_size": 18.1, "mean_absolute_difference_in_changes_between_members_as_percent_of_their_mean_size": 5.7}, "rev-vdW-DF2 against r²SCAN+rVV10": {"on_each_member's_sign": {"agree": 2, "disagree": 0}, "on_each_pair's_order": {"agree": 1, "disagree": 0}, "mean_difference": -0.65, "mean_absolute_difference_as_percent_of_the_mean_size": 29.3, "mean_absolute_difference_in_changes_between_members_as_percent_of_their_mean_size": 28.6}, "ωB97M-V against r²SCAN+rVV10": {"on_each_member's_sign": {"agree": 2, "disagree": 0}, "on_each_pair's_order": {"agree": 1, "disagree": 0}, "mean_difference": -0.16, "mean_absolute_difference_as_percent_of_the_mean_size": 7.2, "mean_absolute_difference_in_changes_between_members_as_percent_of_their_mean_size": 5.7}, "RPBE against r²SCAN+rVV10": {"on_each_member's_sign": {"agree": 2, "disagree": 0}, "on_each_pair's_order": {"agree": 1, "disagree": 0}, "mean_difference": -1.58, "mean_absolute_difference_as_percent_of_the_mean_size": 71.6, "mean_absolute_difference_in_changes_between_members_as_percent_of_their_mean_size": 54.3}}}, {"quantity": "the energy of the whole removal from the bulk crystal, in eV", "methods_and_checks": ["A model of a step in thermal atomic layer etching. Materials and reagents are varied systematically, so this pair needn't be a known or workable etch. Each value is the energy of its equation's right side less the left, so a large positive one is a very unfavourable step. What isn't in square brackets is a gas. Each gas is the one written molecule, though some would condense or form dimers, as those of Al and Ga do strongly. Plane-wave PAW DFT, with no zero-point terms. Learned potentials proposed the structures, r²SCAN+rVV10 converged them, and any other method is a single point on those. RPBE has no dispersion term, so can put a state that dispersion binds, as it does a large adsorbed molecule, far too high. This sort missed our check against the temperatures at which chlorosilanes and TiCl₄ begin to etch fluoride powders, which tests only an order. Over 17 cases, the energy of an atom's whole removal from one flat face in r²SCAN+rVV10 put 28 of 38 like pairs (74%) in the measured order, where the mark was 75% and chance gives 50%. Those cases rest on seven slabs, and no other ligand or sort of surface was tested. With two or more ligands on the atom, one search alone can miss a far lower form. "], "members": [{"member": "1", "note": "[Zn's share of the crystal] + HCOOH → ZnF(HCOO) + HF.", "r²SCAN+rVV10": 2.68, "HSE06-D3(BJ)": 2.4, "rev-vdW-DF2": 2.08, "RPBE": 1.25, "ωB97M-V": 2.54}, {"member": "2", "note": "[Zn's share of the crystal] + 2 HCOOH → Zn(HCOO)₂ + 2 HF.", "r²SCAN+rVV10": 2.33, "HSE06-D3(BJ)": 2.07, "rev-vdW-DF2": 1.83, "RPBE": 1.1, "ωB97M-V": 2.21}], "agreement": {"margin": 0.03, "all methods but RPBE": {"on_each_member's_sign": {"agree": 2, "disagree": 0}, "on_each_pair's_order": {"agree": 1, "disagree": 0}}, "all methods": {"on_each_member's_sign": {"agree": 2, "disagree": 0}, "on_each_pair's_order": {"agree": 1, "disagree": 0}}, "HSE06-D3(BJ) against r²SCAN+rVV10": {"on_each_member's_sign": {"agree": 2, "disagree": 0}, "on_each_pair's_order": {"agree": 1, "disagree": 0}, "mean_difference": -0.27, "mean_absolute_difference_as_percent_of_the_mean_size": 10.8, "mean_absolute_difference_in_changes_between_members_as_percent_of_their_mean_size": 5.7}, "rev-vdW-DF2 against r²SCAN+rVV10": {"on_each_member's_sign": {"agree": 2, "disagree": 0}, "on_each_pair's_order": {"agree": 1, "disagree": 0}, "mean_difference": -0.55, "mean_absolute_difference_as_percent_of_the_mean_size": 22.0, "mean_absolute_difference_in_changes_between_members_as_percent_of_their_mean_size": 28.6}, "ωB97M-V against r²SCAN+rVV10": {"on_each_member's_sign": {"agree": 2, "disagree": 0}, "on_each_pair's_order": {"agree": 1, "disagree": 0}, "mean_difference": -0.13, "mean_absolute_difference_as_percent_of_the_mean_size": 5.2, "mean_absolute_difference_in_changes_between_members_as_percent_of_their_mean_size": 5.7}, "RPBE against r²SCAN+rVV10": {"on_each_member's_sign": {"agree": 2, "disagree": 0}, "on_each_pair's_order": {"agree": 1, "disagree": 0}, "mean_difference": -1.33, "mean_absolute_difference_as_percent_of_the_mean_size": 53.1, "mean_absolute_difference_in_changes_between_members_as_percent_of_their_mean_size": 57.1}}}]}